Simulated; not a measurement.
{"formula": "Pt6SnSb", "space_group": "P4/mmm", "property": "orbital make-up of the electronic states", "method": {"name": "r²SCAN, with Löwdin's projections of the states", "program": "our DFT code", "known_error": "In our tests on 61 crystals, our DFT code and VASP agreed within 0.05 eV on a centre and 1 point on a share nine times in ten, but another choice of orbitals often changes a share by 10 to 60% of itself, and typically moves a centre by 0.1 eV, or by 0.3 for an early metal's d and 0.7 for a metal's p."}, "notes": ["Our DFT code projects the states on free atoms' orbitals, made orthogonal by Löwdin's method, and our own script averages over energy, so counts and shares are approximate.", "A shell's centre is the mean energy of the middle 80% of its filled states, over all its element's atoms, and its marks are the means around their 10% and 90% points. Its count includes its share of the bonds, so a formally empty shell has one too.", "Energies are from the Fermi level, and states are counted down to −12 eV, or −17 for Sn 5s, Sn 5p, Sb 5s and Sb 5p. A shell may have gaps between its marks, so its centre is a mean and needn't be a level. Weight in a distant band can pull a mark far out, and the centre too.", "Densities of states are of both spins, and are converged to about 5%, except beside narrow peaks and in dips. Those at the Fermi level are averaged over about 0.1 eV, so beside a steep edge they take in its tail.", "The rest of the states lies in shells that aren't named, such as most elements' outer s, or in no orbital, as between the atoms. Most metals' empty p shells aren't projected on, so their neighbours' counts and shares take in part of that weight.", "These states are calculated without spin–orbit coupling, which would split Pt 5d, Sb 5p and Sn 5p."], "values": {"filled_shells": {"Pt 5d": {"electrons_per_atom": 9.1, "centre_eV": -3.78, "lower_mark_eV": -6.3, "upper_mark_eV": -1.5}, "Sn 5s": {"electrons_per_atom": 1.4, "centre_eV": -8.83, "lower_mark_eV": -11.0, "upper_mark_eV": -1.8}, "Sn 5p": {"electrons_per_atom": 2.5, "centre_eV": -5.81, "lower_mark_eV": -8.2, "upper_mark_eV": -2.8}, "Sb 5s": {"electrons_per_atom": 1.7, "centre_eV": -10.79, "lower_mark_eV": -12.9, "upper_mark_eV": -2.3}, "Sb 5p": {"electrons_per_atom": 3.0, "centre_eV": -6.22, "lower_mark_eV": -8.3, "upper_mark_eV": -2.4}}, "states_at_the_fermi_level_per_eV_per_atom": 0.38, "mean_states_per_eV_per_atom_in_ranges_from_the_fermi_level": {"−1.5 to 0 eV": 0.42, "−0.3 to 0 eV": 0.3, "0 to 0.3 eV": 0.78, "0 to 1.5 eV": 0.53}, "shares_at_the_fermi_level_percent": {"Pt 5d": 66, "Sb 5p": 18, "Sn 5p": 7, "Sb 5s": 2, "Sn 5s": 1, "the rest": 6}, "states_at_the_fermi_level_per_eV_per_atom_of_its_element": {"Pt 5d": 0.33, "Sn 5s": 0.037, "Sn 5p": 0.22, "Sb 5s": 0.071, "Sb 5p": 0.54}}, "structure": {"cell": {"a": 4.042, "c": 8.068}, "sites": [["Pt", "1a", 0, 0, 0], ["Pt", "1b", 0, 0, 0.5], ["Pt", "4i", 0, 0.5, 0.2485], ["Sn", "1c", 0.5, 0.5, 0], ["Sb", "1d", 0.5, 0.5, 0.5]], "relaxed_in": "r²SCAN", "starting_structure": "a calculated one from the Alexandria database"}, "ground_state": {"method": "r²SCAN", "program": "our DFT code", "energy_above_hull_meV_per_atom": 81, "magnetic_order": "none"}, "notes_on_the_results": {"notes": ["Within 1.5 eV of the Fermi level the density of states, per eV and atom and averaged over about 0.1 eV, is highest (1.03) at +0.30 eV. It stays above half of that from +0.08 to +0.68 eV. Within 1.5 eV of the Fermi level it is lowest (0.24) at +1.20 eV."]}, "run_times": {"this_property": ["Our DFT code, r²SCAN single point with density of states (8 atoms, 405 k-points, 2,048-point k-mesh for the density of states): 46 s on 4 vCPUs (AMD EPYC)."]}}